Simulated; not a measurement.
{"formula": "Cs2IrBr4Cl2", "space_group": "I4/mmm", "property": "lattice thermal conductivity", "of": {"temperature_K": 600}, "method": {"name": "the phonons' Boltzmann equation with three-phonon, four-phonon and isotope scattering but none by electrons or spins, and wave-like tunnelling between branches, on forces from r²SCAN+rVV10", "program": "The DFT code, phono3py 4.13 and FourPhonon 1.3, with our own scripts for the force constants", "known_error": "In our tests near 300 K, some in PBEsol, crystals that were too anharmonic for this method or had imaginary modes came out at 0.3 to 4 times the measured value."}, "notes": ["Br and Cl are ordered here on sites with like surroundings, over which a real sample may mix them at random. The conductivity is the ordered model's. Scattering by disorder is left out, so the disordered alloy's may be several times lower, above all where it mixes unlike masses.", "The supercells' electrons are smeared by 0.2 eV, which weakens any anomaly that comes from the Fermi surface.", "Wavevectors q are in the reciprocal axes of the conventional cell.", "The values leave out spin–orbit coupling.", "The remaining notes are on the crystal's structure and ground state.", "Without a U, r²SCAN+rVV10 can turn an insulating oxide or halide with moments into a metal.", "The magnetic orders were compared without spin–orbit coupling, which is strong on Ir, and can change which is lowest.", "r²SCAN+rVV10 can give a metal moments that are too large, or that the real one lacks, and can choose the wrong order."], "caution": "Some of these results are doubtful; see the notes after them.", "structure": {"cell": {"a": 7.269, "c": 10.709}, "sites": [["Cs", "4d", 0, 0.5, 0.25], ["Ir", "2a", 0, 0, 0], ["Br", "8h", 0.2413, 0.2413, 0], ["Cl", "4e", 0, 0, 0.2193]], "relaxed_in": "r²SCAN+rVV10", "starting_structure": "a calculated one from the Alexandria database"}, "values": {"conductivity_W_per_m_K": null}, "ground_state": {"method": "r²SCAN+rVV10", "program": "dft", "energy_above_hull_meV_per_atom": 1, "magnetic_order": "ferromagnetic", "kind_of_order_is_decided_in_this_method": false}, "notes_on_the_results": {"notes": ["The conductivity isn't settled, since in displacements as large as thermal motion's at 600 K the cubic forces are 32.2% of the harmonic ones, and we trust force constants of the lattice at rest only up to 30%. The fitted force constants give no imaginary phonon.", "Its phonons' widths are on average 10.0% of their frequencies, where we trust this perturbation theory only up to 8%. Without four-phonon scattering, whose calculated rates are unsure once they are so high, the mean width would be 4.9%. The solution itself came to 0.31 W/(m K), as a mean over directions. That and the figures below may be far off, and count as no values. In our tests, crystals that were too anharmonic mostly came out at 0.4 to 0.9 times their measured conductivities, but CuI at 4 times. The force constants were fitted to the forces in 46 randomly displaced supercells, without the long-range forces of Born charges, which need a gap.", "By direction, the solution came to 0.31 W/(m K) in the plane of a and b, and 0.33 along c.", "The forces are those of the ferromagnetic state that was calculated, at 0 K. Its spins then have less symmetry than the crystal, so the fit averages the force constants over their domains, and misses the harmonic forces by 2.6%. Heat that the spins carry is left out, and so is their scattering of phonons. That scattering would lower the lattice's part, above all where the spins are disordered. In r²SCAN+rVV10 the crystal has no gap, or one of under 0.1 eV. Heat that electrons carry, which is most of a good metal's, is left out, and so is their scattering of phonons. In our test, InAs, InSb and black phosphorus, whose calculated gaps are under 0.1 eV, came within 13% of their measured conductivities. Cu, TiC and θ-TaN came within 15% of the lattice's part in published calculations that have that scattering, but W was 4 times as high. Al was about 2 to 3.5 times as high as published even without it. TiN, HfN, TaC and NbC, which were checked for their high values, were 4 to 9 times as high as published lattice parts.", "The heat capacity is 1.31 MJ/(m³ K). In displacements as large as classical thermal motion's, the cubic forces are 32% of the harmonic ones. The strongest bonds set that figure, which says little of a loosely held atom. Over all the modes, most of which carry little heat, the phonons' widths are on average 10.0% of their frequencies, and would be 4.9% without four-phonon scattering. Four-phonon collisions make 26% of the scattering of those that carry the heat.", "Half of the heat is carried by phonons below 25 cm⁻¹, and nine tenths below 53, in a spectrum that reaches 299 and whose widest gap runs from 225 to 289. Half is carried by free paths of over 4.9 nm, in modes that hold 1.6% of the heat capacity. Half is carried by phonons that are faster than 1.3 km/s, and half by those that live longer than 3.6 ps. These medians follow whichever modes still carry the heat, so more scattering can raise them.", "By frequency, in steps of 10 cm⁻¹ from zero, the shares of the heat are 12, 25, 29, 18, 4, 3, 3 and 1%, with 5% above 80. By branch, counted from the lowest at each wavevector, the first 6 carry 27, 27, 33, 1, 1 and 2%, and the other 21 together 9%.", "These are the 8 modes with the largest shares of the heat on this mesh of 1,134 wavevectors, each with its number of equivalent wavevectors, its frequency, speed and lifetime, and their joint share: branch 3 at q = (0, 0, 1/7), ×2, 10 cm⁻¹, 2.1 km/s, 44 ps, 3.7%; branch 3 at q = (1/9, 0, 0), ×4, 12 cm⁻¹, 2.3 km/s, 15 ps, 3.5%; branch 3 at q = (1/9, 0, 1/7), ×8, 16 cm⁻¹, 2.3 km/s, 6.0 ps, 2.4%; branch 2 at q = (1/9, 0, 1/7), ×8, 8 cm⁻¹, 1.2 km/s, 22 ps, 2.2%; branch 3 at q = (2/9, 1/9, 1/7), ×16, 27 cm⁻¹, 2.0 km/s, 4.2 ps, 1.8%; branch 3 at q = (1/9, 1/9, 0), ×4, 15 cm⁻¹, 2.0 km/s, 12 ps, 1.8%; branch 3 at q = (1/9, 1/9, 1/7), ×8, 19 cm⁻¹, 2.1 km/s, 5.3 ps, 1.5%; branch 1 at q = (1/9, 1/9, 1/7), ×8, 9 cm⁻¹, 1.2 km/s, 14 ps, 1.3%. The modes nearest Γ also stand for the longer waves that the mesh misses, so their shares, and those of the lowest frequencies, depend on the mesh. The four-phonon rates are sampled at random, so the lifetime and share of a mode that is scattered mostly that way can be far off.", "It would be 33% higher without four-phonon scattering, the same with one isotope of each element, and 1% lower by relaxation times, which treat every collision as resisting the flow. Tunnelling between modes gives 28% of it, or 0.09 W/(m K), which is left out of the shares of the heat above. Our own correction for the longest sound waves, which phono3py's mesh samples poorly, gives 7% of the conductivity. In grains of 100 nm, whose walls scatter every phonon, it is 0.29 W/(m K), or 94% as much. That includes 0.09 W/(m K) of tunnelling, which was calculated again with the walls' scattering added to the modes' widths. Of the heat in those grains, tunnelling aside, half is carried below 25 cm⁻¹ and nine tenths below 56, and the lowest three branches carry 86%. With tunnelling, the conductivity within such a grain is 0.29 W/(m K) along a, 0.29 along b and 0.30 along c. Tunnelling isn't calculated again for the mean values without four-phonon scattering and with one isotope of each element, but is held at 0.09 W/(m K).", "By the fitted force constants, the lowest optical mode at Γ is 47 cm⁻¹, with 67% of its kinetic energy on Cs and 31% on Br; and the lowest mode of the waves that double the cell, at q = (1/2, 0, 1/2), is 24 cm⁻¹, moving the atoms mostly perpendicular to c, with 41% of its kinetic energy on Br, 29% on Ir and 21% on Cs. Under 40 cm⁻¹ the fit can be off by tens of cm⁻¹, and can hide a weak instability. A mode can be low because its atoms are heavy, so these shares needn't show which atom is held most loosely.", "At 600 K its phonons are strongly damped. Heat then also shifts their frequencies, which is left out, and can change the value by a third or more.", "A separate calculation of its harmonic spectrum, by frozen waves, found no imaginary mode at its own wavevectors.", "The remaining notes are on the crystal's structure and ground state.", "The magnetic order is undecided, since the lowest states are too close to rank with confidence.", "A distortion to a lower symmetry strains the crystal by up to 0.3% and shifts atoms by up to 0.01 Å, which is averaged out in the structure that is given.", "Spin–orbit coupling takes the ground state's largest spin moment from 0.54 to 0.21 μB."]}, "run_times": {"this_property": ["Drawing of randomly displaced supercells: 1 s on 4 vCPUs (AMD EPYC).", "r²SCAN+rVV10 single point, 50 runs (spin-polarised): from 42 s (54 atoms, 16 k-points) to 8.3 min (90 atoms, 16 k-points) on 16 vCPUs, summing to 2.6 h.", "phono3py and FourPhonon, phonon Boltzmann transport with three-phonon scattering and randomly sampled four-phonon processes, after a fit of force constants to given forces (9 atoms, 1,134 three-phonon q-points): 2.6 min on 16 vCPUs (AMD EPYC).", "Together these used 42 vCPU-hours."]}}